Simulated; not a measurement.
{"formula": "Ba2TiGe2O8", "space_group": "P4bm", "property": "relaxed structure and ground state", "method": {"name": "revPBE+D3", "program": "dft", "in_general": "The crystal is relaxed with density functional theory in a plane-wave PAW code, using revPBE+D3, with spin. That is revPBE, a GGA functional, with the D3(BJ) correction for dispersion forces. DFT starts from a learned potential's guess (PET-MAD or PET-OMat) where that lies near the starting structure, and from the starting structure too where the guess goes far. A few collinear magnetic orders are tried wherever a moment survives, and the relaxation keeps the starting symmetry unless such an order lowers it. All this is at 0 K, for perfectly ordered crystals, without zero-point energy, spin–orbit coupling or a Hubbard U."}, "structure": {"cell": {"a": 8.812, "c": 5.402}, "sites": [["Ba", "4c", 0.172, 0.672, 0], ["Ti", "2a", 0, 0, 0.442], ["Ge", "4c", 0.3674, 0.8674, 0.4785], ["O", "2a", 0, 0, 0.7555], ["O", "2b", 0.5, 0, 0.3381], ["O", "4c", 0.3722, 0.8722, 0.7988], ["O", "8d", 0.082, 0.1974, 0.3259]], "relaxed_in": "revPBE+D3", "starting_structure": "a measured one from the Crystallography Open Database", "before_relaxation": {"space_group": "Cmm2", "cell": {"a": 12.292, "b": 12.31, "c": 5.366}, "sites": [["Ba", "4d", 0.1723, 0, 0], ["Ba", "4e", 0, 0.3277, 0.0007], ["Ti", "4c", 0.25, 0.25, 0.5377], ["Ge", "4d", 0.3695, 0, 0.5037], ["Ge", "4e", 0, 0.1325, 0.5142], ["O", "2a", 0, 0, 0.6548], ["O", "2b", 0, 0.5, 0.6348], ["O", "4c", 0.25, 0.25, 0.2177], ["O", "4d", 0.3734, 0, 0.189], ["O", "4e", 0, 0.1246, 0.1925], ["O", "8f", 0.1143, 0.1914, 0.6548], ["O", "8f", 0.1922, 0.3924, 0.6368]]}}, "values": {"volume_Å3_per_atom": 16.13, "density_g_per_cm3": 4.72, "formation_energy_eV_per_atom": -2.434, "band_gap_eV": 3.93, "least_direct_gap_eV": 3.98, "magnetic_order": "none"}, "measured": ["Measured at an unlisted temperature, in space group Cmm2: a = 12.292 Å, b = 12.310 Å and c = 5.366 Å (Nippon Kagaku Kaishi, page 1557, 1981; COD 1535735). The relaxed volume is 3.3% larger. The relaxed crystal is more symmetric than the measured one: its cell's shape differs by strains of up to 0.4%, and its atoms are displaced by up to 0.11 Å."], "notes_on_the_results": {"notes": ["Relaxed Ba₂TiGe₂O₈: space group P4bm, 26 atoms in the primitive cell, 16.13 Å³ per atom, 4.72 g/cm³", "The crystal began in space group Cmm2 with 26 atoms in the primitive cell, and ended within 0.03 Å of this higher symmetry.", "Neighbours: Ba has 10 O (8 at 2.72 to 3.07 and 2 at 3.52 Å) [3 more O at 4.17 to 4.24 Å]. Ti has 5 O (1 at 1.69 and 4 at 1.99 Å) [TiO₅ square pyramid]. Ge has 4 O (1 at 1.73, 2 at 1.77 and 1 at 1.82 Å) [GeO₄ tetrahedron, angles 101 to 119°]. O1 has 1 Ti at 1.69 Å and 4 Ba at 3.52 Å. O2 has 2 Ge at 1.82 Å (131° apart) and 2 Ba at 2.82 Å. O3 has 1 Ge at 1.73 Å and 3 Ba (1 at 2.72 and 2 at 2.88 Å). O4 has 1 Ge at 1.77 Å, 1 Ti at 1.99 Å (Ge–O–Ti 133°) and 2 Ba at 2.80 and 3.07 Å. The shortest Ge–Ge distance is 3.30 Å, Ti–Ge 3.45 Å and Ba–Ge 3.55 Å.", "DFT ends in this structure both from the starting structure and from a learned potential's guess.", "Formation energy: −2.434 eV per atom, from bcc Ba (space group Im-3m), ω-Ti (space group P6/mmm; revPBE+D3 puts this form 19 meV per atom lower than hcp Ti), Ge (space group Fd-3m) and O₂ molecules.", "Magnetism: no moments survive from a start with parallel spins.", "Band gap (revPBE+D3): 3.93 eV, indirect, from a point near k = (0.25, 0.25, 0) to Γ. At their nearest, the two edges' k-points lie 0.25 Å⁻¹ apart. The least direct gap is 3.98 eV, at Γ. Here k is in the reciprocal axes of the conventional cell."]}, "run_times": {"this_calculation": ["revPBE+D3 single point, 2 runs (26 atoms, 24 k-points, spin-polarised): 39 s each on 4 vCPUs (Intel Xeon).", "revPBE+D3 relaxation, 2 runs (26 atoms): 23 s (16 k-points, 6 steps) and 77 s (24 k-points, 8 steps) on 4 vCPUs (Intel Xeon).", "revPBE+D3 relaxation (26 atoms, 90 k-points, 2 steps): 23 s on 16 vCPUs (Intel Xeon).", "revPBE+D3 single point with band energies, 2 runs (26 atoms, 24 k-points): 14 s (bands at 34 k-points) and 21 s (bands at 47 k-points) on 16 vCPUs (Intel Xeon).", "s-dftd3, D3 dispersion energies at several volumes (26 atoms): 1 s on 4 vCPUs (AMD EPYC).", "Together these used 27 vCPU-minutes."]}}